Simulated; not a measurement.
{"film": "amorphous In–Ga–Zn oxide (In:Ga:Zn = 1:1:4)", "defect": "one added H", "method": "Plane-wave PAW DFT in VASP 6.6.1, with the potentials In_d, Ga_d_GW, Zn, O and H, at 450 eV, in a periodic amorphous cell of about 72 metal atoms, made self-consistent at the one k-point (¼, ¼, ¼). Each run begins with a rough one in PBEsol, which in a charged cell gives a BRMIX warning, as it starts from neutral atoms. Every run is a single point at a structure that r²SCAN relaxed in our DFT code, in a cell that a learned potential had quenched. A defect's structure is a minimum from a search about one site. It needn't be the lowest there, nor its charge the stable one. The cell has one defect for about 100 O, and a uniform background cancels any charge. Its O are matched to the perfect film's by the least movement, which also names any vacant site, and a distance from the defect is from the nearest of that site and its H. r²SCAN and LAK are meta-GGAs, and HSE06 is a screened hybrid. A shift is a core electron's binding energy, as XPS sees it, less its element's mean in the perfect cell. An initial-state shift has no hole, and is that of the depth of r²SCAN's 1s level, for the metals too. A shift with the hole comes from the cost in total energy of taking an electron from one atom's O 1s, In 3d, Ga 2p or Zn 2p shell and out of the cell, while the valence electrons relax, without spin, and the atoms and the other core electrons are held. That cost less the 1s level's depth is set against its mean over eight O, or two atoms of that metal, drawn at random from the perfect cell, and the difference is added to the initial-state shift. A defect's cell is aligned with the perfect one on the levels of the half of the atoms that lie furthest from the defect. The atoms described are any hydroxyl's O, the nearest metal to any H on metal and, where electrons are trapped, the nearby metal or pair of metals whose spheres gain most s electrons in r²SCAN. Beside an H, those must also match the metals that hold the electrons in our DFT code. If that leaves no O or no metal, the most changed one is added, which is that within 4 Å whose 1s level the defect moves most, up or down. In, Ga and Zn count as bonded to O within 2.65, 2.35 and 2.5 Å, and to H within 2.45, 2.2 and 2.25, and H to O within 1.3.", "film's_making": "The film is modelled by 6 cubic, periodic and stoichiometric cells of 156 atoms, with no surface and no hydrogen of their own. A learned potential cooled each from a melt, at 10 K/ps from 1,900 to 700 K, at no pressure. 2 more of this film's cells were dropped for beginning to crystallise. r²SCAN relaxed the cells to zero pressure, though a cube keeps a shear stress of about 1 GPa, and aged them: it put a vacancy (neutral, and +2) or a proton at each O, or a hydride beside each metal atom, relaxed, undid that and relaxed again, and kept any form that was over 0.04 eV lower with no O–O or metal–metal bond. A wider search can still find lower ones. A sputtered or ALD film isn't made so, and its structure may differ.", "known_errors": "An initial-state shift can have the wrong sign beside a defect: in our first 450 or so defects, r²SCAN's hole added 0.4 to 1.0 eV at a hydroxyl, and took 0.3 to 1.0 eV from a metal with trapped electrons, 0.2 ± 0.1 from a hydride's metal and 0.1 ± 0.2 from an O beside a vacancy. Beside a charged defect that was alone, with no free carriers, the shifts would be roughly 0.2 eV higher for each positive charge and lower for each negative one, which can be 100% of them, and that isn't added. The few drawn atoms leave the zero of the shifts with a hole unsure by about 0.04 eV, or 8% of a shift of 0.5 eV. In five defects' cells, a cutoff of 600 eV or four k-points moved r²SCAN's shifts by at most 0.01 eV, or 2% of their mean size. Between gases, such shifts were within about 5% of those of PySCF with all electrons, though each metal had only two or three gases. No larger cell was tried, and no second code has repeated a film.", "lab_check": "Against hydroxyls' measured O 1s shifts in eight crystalline hydroxides and oxyhydroxides, r²SCAN's were 14% (0.16 eV) off on average, mostly too small, which passes our bar of 25%. LAK's and HSE06's were 12% off. In amorphous InGaZnO₄, ZnGa₂O₄ and ZnAl₂O₄, seven separations of O 1s from a metal's line, less the same in that metal's own oxide, were 92% (0.23 eV) off in r²SCAN, which misses that bar, though the sources themselves scatter by 0.1 to 0.3 eV. The shifts of metal–metal bonds in GaSe and InSe had the right sign and were 33% too small, but are too few for a test. No shift at a vacancy or a hydride was checked.", "series": "XPS shifts: added H atoms in amorphous In–Ga–Zn oxide (In:Ga:Zn = 1:1:4)", "cell": {"name": "cell 5, site 97", "atoms_with_no_defect": "In12 Ga12 Zn48 O84", "side_Å": 12.55, "film's_density_g/cm³": 5.7}, "charge": "−1", "hydrogen_is": "H on metal", "atoms_within_4_Å_of_the_defect_or_described_below,_by_their_numbers_in_this_cell,_xyz_in_Å": "H 156: 0.00 0.00 0.00; Zn 54: -1.49 -0.08 0.69; Zn 71: 1.12 1.26 0.29; O 104: -1.83 -1.81 -0.18; O 83: 2.38 0.39 -1.07; O 97: 0.06 2.59 -0.74; In 10: 2.21 -1.77 -0.65; O 128: 1.80 0.93 2.09; In 8: -1.20 -1.56 -2.16; O 80: -0.86 -0.85 2.75; O 149: -0.73 0.50 -2.88; Zn 49: 1.28 0.23 -2.72; Zn 41: -1.48 2.02 -1.79; O 112: 0.98 -1.74 -2.37; O 140: -2.84 1.01 -0.76; O 138: 2.16 -1.72 1.48; O 119: -2.26 1.35 1.84; Zn 37: 1.10 -0.77 3.05; Zn 24: -1.31 -3.69 0.21; Ga 23: -1.84 0.53 3.48; O 86: 1.47 -3.69 -0.27; Zn 66: 3.46 -0.35 1.98", "about_this_form": ["This form came from a search for H on metal, which usually isn't the lowest at this charge: in r²SCAN a hydroxyl beside a metal–metal bond is often lower."], "atoms": [{"line": "O 1s of atom 80", "is": "the most changed O within 4 Å", "neighbours_(and_how_many_O_each_metal_has)": "Ga at 1.84 Å (4 O), Zn at 1.95 Å (4 O), Zn at 1.98 Å (5 O), Zn at 2.29 Å (4 O)", "from_the_defect_Å": 3.01, "in_the_perfect_film": "Ga at 1.83 Å (4 O), Zn at 1.95 Å (4 O), Zn at 1.98 Å (5 O), Zn at 2.39 Å (5 O)", "moved_from_there_Å": 0.1, "initial-state_shift_in_r²SCAN_eV": 0.26, "of_which_the_change_from_the_perfect_film_eV": 0.18, "shift_with_the_hole_eV": {"r²SCAN": 0.3, "LAK": 0.28, "HSE06": 0.3}}, {"line": "Zn 2p of atom 54", "is": "the nearest metal to an H on metal", "neighbours": "O at 1.97, 1.99, 2.27 and 2.29 Å; H at 1.64 Å; nearest metal Ga at 2.87 Å", "from_the_defect_Å": 1.64, "in_the_perfect_film": "O at 1.92, 2.00, 2.13, 2.19 and 2.39 Å; nearest metal Ga at 2.83 Å", "moved_from_there_Å": 0.74, "initial-state_shift_in_r²SCAN_eV": 0.38, "of_which_the_change_from_the_perfect_film_eV": 0.24, "shift_with_the_hole_eV": {"r²SCAN": 0.2, "LAK": 0.18, "HSE06": 0.19}}], "other_atoms_within_4_Å": {"columns": "the atom (and its neighbours), its distance from the defect in Å, its initial-state shift in r²SCAN, and the change in that from the perfect film, in eV", "rows": ["Zn 71 (3 O and 1 H, was 4 O) 1.71 0.24 0.11", "O 104 (InZn3, was InZn2) 2.58 0.01 0.07", "O 83 (In2Zn2) 2.64 -0.04 -0.09", "O 97 (GaZn2) 2.70 -0.09 -0.08", "In 10 (5 O) 2.90 -0.12 0.09", "O 128 (Zn4) 2.90 -0.35 0.04", "In 8 (5 O) 2.92 0.34 0.25", "O 149 (InZn3) 3.01 0.33 0.04", "Zn 49 (4 O) 3.01 0.23 0.01", "Zn 41 (4 O) 3.08 -0.06 0.03", "O 112 (In2Zn2) 3.09 0.11 0.12", "O 140 (InGaZn2) 3.11 0.18 -0.11", "O 138 (In2Zn2) 3.14 -0.21 0.01", "O 119 (InGaZn2) 3.21 0.03 0.12", "Zn 37 (5 O) 3.33 0.05 0.10", "Zn 24 (4 O) 3.92 0.01 0.07", "Ga 23 (4 O) 3.97 0.21 0.07", "O 86 (In3) 3.98 -0.48 -0.01", "Zn 66 (4 O) 4.00 -0.11 -0.11"]}, "initial-state_shifts_in_r²SCAN_of_the_cell's_84_O": {"mean_change_from_the_perfect_film_of_the_11_within_4_Å_eV": 0.03, "greatest_eV": {"here": 0.85, "at_the_same_sites_in_the_perfect_film": 0.85}, "number_over_+0.8_eV": {"here": 1, "at_the_same_sites_in_the_perfect_film": 1}}, "rough_addition_to_the_shifts_beside_the_defect_if_it_were_alone,_with_no_background_or_free_carriers,_as_a_point_charge_in_the_film's_calculated_static_permittivity_eV": -0.22, "mean_seconds_for_one_hole_on_16_vCPUs,_with_the_last_two_starting_from_r²SCAN's_orbitals": {"the start in PBEsol": 263, "r²SCAN": 449, "LAK": 462, "HSE06": 2782}, "run_times": ["r²SCAN ground state, with core levels and field gradients, in VASP, 2 runs (156 to 157 atoms): 429 to 602 s each on 16 vCPUs (AMD EPYC).", "single points with a core hole in r²SCAN, then LAK, then HSE06, in VASP, 2 runs (157 atoms): 3,379 to 4,539 s each on 16 vCPUs (AMD EPYC).", "LAK ground state, with core levels and field gradients, in VASP (157 atoms): 647 s on 16 vCPUs (Intel Xeon).", "HSE06 ground state, with core levels and field gradients, in VASP (157 atoms): 2,588 s on 16 vCPUs (AMD EPYC)."]}